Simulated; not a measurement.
{"formula": "PrCrTeO6", "space_group": "P-31c", "property": "magnetic ordering temperature, exchange couplings and magnons", "method": {"name": "r²SCAN+U (U = 1 eV on Cr) fit to collinear orders' energies, with a classical Monte Carlo", "program": "Our DFT code and UppASD 6.0.2", "known_error": "On oxides and fluorides with a U it was mostly too low, and came within a quarter of the measured ordering temperature for 7 of 9 in our first test but only 1 of 11 in a second, where it gave 0.1 to 2 times the measured one, and it was far too high for a ferromagnetic iodide."}, "notes": ["These values belong to the calculated collinear order, which may well not be the real one, and another order would have others.", "The couplings are from the energies of collinear orders, with the relaxed crystal held. 10 runs were made, in cells of up to 36 atoms. The k-meshes have 24 to 48 points.", "The model leaves out anisotropy, which can hold a collinear order against a small gain.", "The Curie–Weiss temperature is much rougher than an ordering temperature, and can have the wrong sign where couplings compete.", "A coupling's neighbours are the number of such pairs that an atom of its first site has, on average.", "With the same couplings, quantum spins S would have mean-field and Curie–Weiss temperatures (S + 1)/S times as large as these classical ones.", "With a U the couplings and magnons may still be too strong. Classical spins order too low, which can hide that in the temperature.", "The values leave out spin–orbit coupling.", "The remaining notes are on the crystal's structure and ground state.", "Pr is calculated as trivalent, with its 4f electrons held in the core, so their moment and levels are left out. Its PAW file is pslibrary's, regenerated with an added f projector that was set by agreement with VASP.", "Pr's filled 4f level can really lie above the anions' bands, and narrow the gap greatly.", "In our tests on oxides, the gap in r²SCAN with a U missed measured ones by 0.5 eV on average, and was about as often too wide as too narrow.", "The ground state's values with spin–orbit coupling are our DFT code's without it, plus the changes that VASP finds in r²SCAN+U, since our DFT code can't add it with our PAW files that hold 4f electrons in the core.", "r²SCAN+U can choose the wrong magnetic order, or give one to a crystal that really has none."], "caution": "Some of these results are doubtful; see the notes after them.", "structure": {"cell": {"a": 5.167, "c": 10.298}, "sites": [["Pr", "2b", 0, 0, 0], ["Cr", "2c", "1/3", "2/3", 0.25], ["Te", "2d", "2/3", "1/3", 0.25], ["O", "12i", 0.0089, 0.3747, 0.6452]], "relaxed_in": "r²SCAN+U (U = 1 eV on Cr)", "starting_structure": "a calculated one from the Materials Project"}, "values": {"neel_temperature_without_4f_moments_K": null, "mean_field_temperature_without_4f_moments_K": null, "curie_weiss_temperature_without_4f_moments_K": -27, "model_keeps_the_order": false, "magnon_bandwidth_meV": null, "mean_spins_with_what_they_induce_μB": {"Cr": 3.0}, "chief_couplings": [{"pair": "Cr–Cr", "distance_Å": 5.17, "neighbours": 6, "spins": "67% opposed", "J_meV": -1.17}, {"pair": "Cr–Cr", "distance_Å": 5.95, "neighbours": 6, "spins": "33% opposed", "J_meV": 0.02}, {"pair": "Cr–Cr", "distance_Å": 7.88, "neighbours": 6, "spins": "opposed", "J_meV": -0.01}]}, "ground_state": {"method": "r²SCAN+U", "program": "our DFT code", "energy_above_hull_meV_per_atom": 0, "magnetic_order_without_4f_moments": "antiferromagnetic"}, "notes_on_the_results": {"notes": ["They are fitted to E = −Σ J e·e over pairs of unit vectors, so a positive J favours parallel spins. There are 3 couplings, out to 7.9 Å, which take in those of longer bonds. The fit misses the energies by 0.00 meV per spin, where those energies span 4.8 meV per spin. The 4f spins of Pr are left out, since those electrons are held in the core. So these results are for the other spins alone. In the real crystal the 4f spins couple to those, which can change the order, its temperature and its magnons, most where the other spins' own couplings are weak.", "All of one atom's couplings add up to: Cr +2.44 meV. In such a sum each counts as positive where it favours this order. In the model, parallel spins lie 4.7 meV per spin above this order, with the structure held.", "Cooled in UppASD, the model ends in a spiral or canted state, 0.54 meV per spin below this order. That gain is 30.7% of the cooled state's energy. In that state the Cr–Cr pairs at 5.17 Å that are parallel in this order have a mean cosine of −0.50, and the Cr–Cr pairs at 5.17 Å that are opposed in this order have a mean cosine of −0.50.", "In a classical Monte Carlo (UppASD) the cooled state orders at 2.2 K, against 14 K in mean field. Since that state isn't the collinear order that was calculated, neither of its temperatures is given as a value. In two directions or three the order has next to no stiffness against a slow twist, since its couplings are weak there, or cancel. The Monte Carlo's figure then rests on what little holds the order together, and on the shape of the sample that was simulated, so it isn't given as a value. Whether and where the real crystal orders would also depend on quantum fluctuations and on the anisotropy, which is left out."]}, "run_times": {"this_property": ["Our DFT code, r²SCAN+U single point, 8 runs (36 atoms, spin-polarised): from 11 s to 25 s (both of those: 24 k-points) on 16 vCPUs (AMD EPYC), summing to 2.4 min.", "Our DFT code, r²SCAN+U single point, 2 runs (18 atoms, 48 k-points, spin-polarised): 19 to 24 s each on 4 vCPUs (AMD EPYC).", "UppASD, classical Heisenberg Monte Carlo temperature scan with the model's ground state (4 spins and 36 couplings per cell, supercells of some thousands of spins): 38 s on 16 vCPUs (Intel Xeon).", "Together these used 51 vCPU-minutes."]}}